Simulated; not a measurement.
{"formula": "Tl4V2O7", "space_group": "P-3m1", "property": "Seebeck coefficient against doping and temperature", "of": {"carriers": "holes"}, "method": {"name": "Boltzmann equation at a constant relaxation time, on r²SCAN's bands with spin–orbit coupling", "program": "The DFT code and BoltzTraP2 26.3.1", "known_error": "In our only tests with gaps over 1 eV in r²SCAN, on three oxides and TiCoSb, whose gaps reach 2.2 eV, it fell short of all 14 measured coefficients, typically by a third."}, "notes": ["BoltzTraP2 interpolated the bands from 40 k-points that symmetry leaves distinct, and misses further points near the edges by about 1 meV.", "Each mass is that of one parabolic band with as many holes and the same conductivity or Seebeck coefficient.", "The values without an axis are for grains of all orientations side by side.", "While one sign of carrier conducts, the coefficient depends on how the relaxation time changes with energy, and not on its length. The second set of values has scattering in proportion to the density of states, which in doped crystals missed measurements by more, nearly always falling short, and sometimes had the wrong sign.", "Doping only moves the Fermi level in the static crystal's bands, which is crude at 10²¹ per cm³. Phonon drag and polarons are left out, and whether the crystal can be so doped or so heated isn't calculated.", "The remaining notes are on the crystal's structure and ground state.", "In our tests on thirteen oxides of pentavalent V, the gap in r²SCAN was from 13% narrower than the measured one to 30% wider, and more often wider.", "With spin–orbit coupling a gap in r²SCAN is usually too narrow, so it needn't be nearer the real one than the gap without."], "caution": "Some of these results are doubtful; see the notes after them.", "values": {"net_doping_per_cm3": [1e+18, 1e+19, 1e+20, 1e+21], "seebeck_coefficient_microvolt_per_K": {"300 K": [448, 255, 98, 74], "600 K": [570, 375, 203, 110], "900 K": [664, 467, 281, 135]}, "seebeck_coefficient_with_scattering_by_density_of_states_microvolt_per_K": {"300 K": [390, 201, 54, -45], "600 K": [486, 290, 109, -22], "900 K": [556, 359, 169, 16]}, "seebeck_coefficient_by_axis_microvolt_per_K": {"a": {"300 K": [448, 255, 98, 71], "600 K": [569, 374, 201, 105], "900 K": [661, 464, 277, 130]}, "c": {"300 K": [449, 256, 98, 87], "600 K": [577, 381, 212, 131], "900 K": [680, 483, 298, 155]}}, "conductivity_over_relaxation_time_1e18_per_ohm_m_s": {"300 K": [0.041, 0.4, 3.6, 22], "600 K": [0.033, 0.33, 3.0, 19], "900 K": [0.024, 0.24, 2.3, 16]}, "conductivity_over_relaxation_time_by_axis_1e18_per_ohm_m_s": {"a": {"300 K": [0.05, 0.5, 4.5, 27], "600 K": [0.041, 0.41, 3.7, 23], "900 K": [0.03, 0.3, 2.8, 19]}, "c": {"300 K": [0.021, 0.21, 1.9, 12], "600 K": [0.018, 0.17, 1.6, 11], "900 K": [0.014, 0.13, 1.3, 10]}}, "fermi_level_below_the_valence_band_top_eV": {"300 K": [-0.07, 0.0, 0.1, 0.27], "600 K": [-0.2, -0.08, 0.06, 0.24], "900 K": [-0.39, -0.21, -0.02, 0.2]}, "conductivity_mass_in_electron_masses": {"300 K": [0.69, 0.7, 0.77, 1.3], "600 K": [0.84, 0.85, 0.94, 1.5], "900 K": [1.2, 1.2, 1.2, 1.7]}, "seebeck_mass_in_electron_masses": {"300 K": [0.7, 0.71, 0.76, 2.5], "600 K": [0.91, 0.92, 1.1, 2.0], "900 K": [1.3, 1.3, 1.4, 1.8]}, "highest_power_factor_over_relaxation_time_1e10_W_per_m_K2_s": {"300 K": 12, "600 K": 23, "900 K": 30}, "doping_at_that_power_factor_per_cm3": {"300 K": 1e+21, "600 K": 1e+21, "900 K": 8e+20}, "seebeck_coefficient_at_that_power_factor_microvolt_per_K": {"300 K": 74, "600 K": 112, "900 K": 149}, "with_a_coefficient_of_at_least_100_microvolt_per_K": {"highest_power_factor_over_relaxation_time_1e10_W_per_m_K2_s": {"300 K": 3.6}, "doping_at_that_power_factor_per_cm3": {"300 K": 6e+19}, "seebeck_coefficient_at_that_power_factor_microvolt_per_K": {"300 K": 127}}, "gap_of_these_bands_eV": 2.48}, "structure": {"cell": {"a": 5.955, "c": 7.734}, "sites": [["Tl", "2d", "1/3", "2/3", 0.0873], ["Tl", "2d", "1/3", "2/3", 0.5778], ["V", "2c", 0, 0, 0.2327], ["O", "1a", 0, 0, 0], ["O", "6i", 0.1556, 0.8444, 0.3014]], "relaxed_in": "r²SCAN", "starting_structure": "a measured one from the Crystallography Open Database"}, "ground_state": {"method": "r²SCAN", "program": "dft", "energy_above_hull_meV_per_atom": 0, "magnetic_order": "none"}, "notes_on_the_results": {"notes": ["The bands have a gap of 2.48 eV, against a gap of 2.66 eV without spin–orbit coupling.", "Within 0.3 eV of their top, the valence bands have maxima at Γ (one valley) and at M (3 valleys, 0.25 eV lower). Valleys with a barrier of under 15 meV between them count as one.", "The highest power factor is sought among the dopings of 10¹⁷ to 10²¹ per cm³ that give the coefficient the carriers' own sign, and leave the Fermi level within 0.5 eV of the gap. At 300 K it is still rising at one of those limits. At 300 K its coefficient is under 100 μV/K in size, so the carriers' own conduction of heat would leave a poor thermoelectric."]}, "run_times": {"this_property": ["r²SCAN+SOC single point with band energies, 2 runs (13 atoms, 36 k-points): 11 s (bands at 31 k-points) and 13 s (bands at 37 k-points) on 16 vCPUs (AMD EPYC).", "BoltzTraP2, band interpolation and Boltzmann transport (13 atoms, 10 bands, 40 irreducible k-points): 4 s on 4 vCPUs (AMD EPYC).", "BoltzTraP2, band interpolation and search for valleys (13 atoms, 10 bands, 40 irreducible k-points): 2 s on 4 vCPUs (AMD EPYC).", "Together these used 6.8 vCPU-minutes."]}}